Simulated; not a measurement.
{"formula": "Ti15VO24", "space_group": "P1", "property": "spontaneous polarisation and its reversal", "method": {"name": "r²SCAN+U (U = 1.4 eV on Ti and 1 eV on V), with a search for a non-polar structure from which the Berry phase could be followed, at 0 K", "program": "The DFT code, with our own scripts for that search", "known_error": "The search can miss a real ferroelectric, as in our tests it did NaNO₂, which reverses by turning its groups."}, "notes": ["The remaining notes are on the crystal's structure and ground state.", "In our tests on oxides, the gap in r²SCAN with a U missed measured ones by 0.5 eV on average, and was about as often too wide as too narrow.", "r²SCAN+U can choose the wrong magnetic order, or give one to a crystal that really has none."], "caution": "The crystal's structure or ground state is in some doubt; see the notes after the results.", "values": {"spontaneous_polarisation_μC_per_cm2": null, "switching_barrier_upper_bound_meV_per_atom": null, "polar_well_depth_upper_bound_meV_per_atom": null, "ideal_switching_field_upper_bound_MV_per_cm": null}, "structure": {"cell": {"a": 5.546, "b": 9.172, "c": 9.155, "alpha": 68.47, "beta": 85.46, "gamma": 84.95}, "sites": [["Ti", "1a", 0, 0, 0], ["Ti", "1a", -0.0115, 0.2507, 0.2552], ["Ti", "1a", 0.3886, 0.3569, 0.353], ["Ti", "1a", 0.41, 0.857, 0.8533], ["Ti", "1a", 0.3963, 0.1052, 0.1027], ["Ti", "1a", 0.4117, 0.6023, 0.6018], ["Ti", "1a", 0.505, 0.7507, 0.2539], ["Ti", "1a", 0.5043, 0.2507, 0.748], ["Ti", "1a", 0.5021, 0.4987, 0.0011], ["Ti", "1a", 0.4941, 1.004, 0.5054], ["Ti", "1a", 0.9056, 0.6048, 0.1023], ["Ti", "1a", 0.9033, 0.1062, 0.602], ["Ti", "1a", 0.9101, 0.3565, 0.8516], ["Ti", "1a", 0.9032, 0.851, 0.3528], ["Ti", "1a", 1.0051, 0.7539, 0.7536], ["V", "1a", 0.007, 0.5047, 0.5084], ["O", "1a", 0.055, 0.8007, 0.9529], ["O", "1a", 0.0375, 0.2126, 0.0446], ["O", "1a", 0.0411, 0.296, 0.4612], ["O", "1a", 0.0622, 0.7049, 0.563], ["O", "1a", 0.1918, 0.4573, 0.1473], ["O", "1a", 0.2035, 0.9102, 0.1971], ["O", "1a", 0.2091, 0.9555, 0.6471], ["O", "1a", 0.1952, 0.3958, 0.7184], ["O", "1a", 0.3694, 0.649, 0.8092], ["O", "1a", 0.3396, 0.1584, 0.3018], ["O", "1a", 0.3599, 0.0484, 0.8974], ["O", "1a", 0.3614, 0.5541, 0.3956], ["O", "1a", 0.5629, 0.6983, 0.0519], ["O", "1a", 0.5477, 0.8035, 0.4569], ["O", "1a", 0.5455, 0.2074, 0.5563], ["O", "1a", 0.547, 0.2937, 0.9554], ["O", "1a", 0.6958, 0.4548, 0.6609], ["O", "1a", 0.7001, 0.3953, 0.2036], ["O", "1a", 0.7115, 0.9071, 0.7059], ["O", "1a", 0.695, 0.9507, 0.1507], ["O", "1a", 0.8629, 0.542, 0.8997], ["O", "1a", 0.8606, 0.6588, 0.3003], ["O", "1a", 0.8429, 0.0465, 0.4005], ["O", "1a", 0.8637, 0.1522, 0.8073]], "relaxed_in": "r²SCAN+U (U = 1.4 eV on Ti and 1 eV on V)", "starting_structure": "a calculated one from the Materials Project"}, "ground_state": {"method": "r²SCAN+U", "program": "dft", "energy_above_hull_meV_per_atom": 9, "magnetic_order": "antiferromagnetic", "kind_of_order_is_decided_in_this_method": false}, "notes_on_the_results": {"notes": ["No polarisation is given. It would be the change from a non-polar structure that lies halfway between the crystal and a copy with its whole polarisation reversed. No such structure was found in the crystal's own cell that the atoms could reach by moving directly, without colliding. A non-polar structure that leads to no such copy may still lie nearby. Each atom is taken straight to a nearby place of its kind in the reversed copy, so routes on which a group turns far, and most on which layers slide, aren't tried. Nor are those in which spins turn over, or electrons hop between atoms.", "The remaining notes are on the crystal's structure and ground state.", "The magnetic order is undecided, since the lowest states are too close to rank with confidence.", "The gap depends on the order: in r²SCAN+U and on the same k-points, another state, with a net moment of 1.0 μB per formula unit, has a gap that is 0.08 eV narrower."]}}